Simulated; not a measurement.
{"formula": "PdS2", "space_group": "C2/m", "property": "effective masses", "method": {"name": "r²SCAN+rVV10 without spin–orbit coupling or phonons, as the bare bands' conductivity masses, averaged over each edge's carriers at 300 K", "program": "Our DFT code and BoltzTraP2 26.3.1"}, "notes": ["The layers lie in the bc plane.", "A carrier's mass is the harmonic mean over directions.", "The distance to the next band is the least at one k-point, among the states within 0.1 eV of the edge.", "Coordinates of k are in the reciprocal axes of the conventional cell."], "caution": "Some of these results are doubtful; see the notes after them.", "values": {"electron_mass_mₑ": 0.47, "electron_masses_by_direction_mₑ": {"along b": 0.34, "at 5° from c": 0.36, "at 5° from the normal to the bc plane": 1.6}, "electron_mass_within_layers_mₑ": 0.35, "electron_density_of_states_mass_mₑ": 0.93, "effective_density_of_conduction_states_at_300_K_per_cm3": 2.2e+19, "conduction_bottom_at": "near k = (1, 0.37, 0)", "distance_to_the_next_conduction_band_eV": 0.1, "hole_mass_mₑ": 0.76, "hole_masses_by_direction_mₑ": {"at 14° from the normal to the bc plane": 0.46, "along b": 0.85, "at 14° from c": 1.8}, "hole_mass_within_layers_mₑ": 1.1, "hole_density_of_states_mass_mₑ": 1.7, "effective_density_of_valence_states_at_300_K_per_cm3": 5.3e+19, "valence_top_at": "near k = (0.5, 0, −0.33)", "distance_to_the_next_valence_band_eV": 0.54}, "structure": {"cell": {"a": 22.375, "b": 3.468, "c": 4.369, "beta": 92.12}, "sites": [["Pd", "2a", 0, 0, 0], ["Pd", "4i", 0.3317, 0, 0.4786], ["S", "4i", 0.1375, 0, 0.8437], ["S", "4i", 0.2013, 0, 0.2077], ["S", "4i", 0.4685, 0, 0.6698]], "relaxed_in": "r²SCAN+rVV10", "starting_structure": "a calculated one from the Alexandria database"}, "ground_state": {"method": "r²SCAN+rVV10", "program": "our DFT code", "energy_above_hull_meV_per_atom": 57, "magnetic_order": "none"}, "repeats": [{"of": "a calculation of effective masses", "report": ["Carrier masses, on the structure that our DFT code relaxed, by BoltzTraP2 on VASP's bands in r²SCAN+rVV10 without spin–orbit coupling, whose gap is 0.15 eV. They are averaged over the carriers in all of a band edge's valleys at 300 K, with one relaxation time. Below, k is in the reciprocal axes of the conventional cell.", "Electrons, whose edge lies at a point near k = (1, 0.37, 0): 0.34 mₑ along b, 0.36 at 5° from c and 1.52 at 5° from the normal to the bc plane, with a harmonic mean of 0.47. Within the layers the mass runs from 0.34 mₑ along b to 0.36 along c, with a harmonic mean of 0.35. Their density-of-states mass, with all bands and valleys, is 0.91 mₑ. At the edge's own wavevector, the next band lies 0.32 eV higher. Among the states within 0.1 eV of the edge, that vertical distance falls to about 0.10 eV.", "Holes, whose edge lies at a point near k = (0.5, 0, −0.33): 0.46 mₑ at 14° from the normal to the bc plane, 0.86 along b and 1.81 at 14° from c, with a harmonic mean of 0.77. Within the layers the mass runs from 0.86 mₑ along b to 1.53 along c, with a harmonic mean of 1.10. Their density-of-states mass, with all bands and valleys, is 1.66 mₑ. At the edge's own wavevector, the next band lies 1.08 eV lower. Among the states within 0.1 eV of the edge, that vertical distance falls to about 0.54 eV.", "Each run chooses its own uniform k-mesh, which here has 400 points, so part of any difference from another run may be the mesh's."], "run_times": {"this_calculation": ["BoltzTraP2, band interpolation and Boltzmann transport (9 atoms, 4 bands, 595 irreducible k-points): 13 s on 4 vCPUs (AMD EPYC)."]}}], "notes_on_the_results": {"notes": ["HSE06 puts the conduction bottom near k = (0.35, 0.14, −0.49), so the electrons' masses may differ from these.", "HSE06 puts the valence top near k = (0.67, 0, −0.47), so the holes' masses may differ from these.", "The gap of these bands, 0.15 eV, is well under HSE06's with spin–orbit coupling, 0.87, so their edges may be other states than the real ones, or have other shapes.", "The remaining notes are on the crystal's structure and ground state.", "The crystal lies 57 meV per atom above another structure of this formula, a measured one (COD 2310589) in space group Pbca.", "In r²SCAN+rVV10, a gap as narrow as this crystal's is often half the real one, or less."], "on_the_method": {"known_error": "These bands' gap is far from HSE06's, which our tests don't cover, and a light band's mass can then be off by a factor of two or more."}}, "run_times": {"this_property": ["Our DFT code, r²SCAN+rVV10 single point with band energies, 5 runs (9 atoms, 144 k-points): from 7 s (bands at 111 k-points) to 14 s (bands at 320 k-points) on 16 vCPUs (AMD EPYC), summing to 58 s.", "Our DFT code, r²SCAN+rVV10 single point with band energies (9 atoms, 144 k-points, bands at 1 k-point): 12 s on 4 vCPUs (AMD EPYC).", "BoltzTraP2, band interpolation and Boltzmann transport (9 atoms, 4 bands, 595 irreducible k-points): 10 s on 4 vCPUs (Intel Xeon).", "Together these used 17 vCPU-minutes."]}}